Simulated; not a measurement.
{"formula": "In2Te2Se", "space_group": "I4_1md", "property": "Pockels effect", "method": {"name": "r²SCAN perturbation theory for χ⁽²⁾, the Raman tensors and the Born charges, and r²SCAN+rVV10 finite displacements for the vibrations at Γ, in a clamped cell at 0 K and at low optical frequency", "program": "The DFT code, with our own scripts for combining those by Veithen, Gonze and Ghosez's formula", "known_error": "In our tests on three crystals whose gaps in r²SCAN are under 1.5 eV, CdSe's r was 0.9 times the measured one, GaAs's 1.4 times, and CuCl's had the wrong sign."}, "notes": ["r is in Voigt's notation, with x, y and z along a, b and c. Symmetry gives the entries that aren't listed, and all change sign in the inverted crystal.", "Each largest value is over all polarisations of the light and directions of the field. The field's sense, which isn't given, is the one that makes r positive, and its parts' signs follow that.", "A field E changes the refractive index n by −n³rE/2.", "The values leave out spin–orbit coupling.", "The remaining notes are on the crystal's structure and ground state.", "The gap in r²SCAN+rVV10 is typically 20 to 30% too narrow, by our tests.", "With spin–orbit coupling a gap in r²SCAN+rVV10 is usually too narrow, so it needn't be nearer the real one than the gap without."], "caution": "The crystal's structure or ground state is in some doubt; see the notes after the results.", "values": {"largest_r_pm_per_V": 2.6, "largest_n3r_pm_per_V": 35.4, "largest_n3r_over_the_permittivity_along_the_field_pm_per_V": 4.46, "of_the_largest_r": {"light_polarised": "along c", "field": "along c", "electrons_part_pm_per_V": 1.92, "ions_part_pm_per_V": 0.68, "clamped_permittivity_along_the_field": 7.93, "vibrations_that_give_most": [{"frequency_cm-1": 137, "part_pm_per_V": -0.91, "kinetic_energy": "56% on Te and 36% on Se"}, {"frequency_cm-1": 83, "part_pm_per_V": 0.8, "kinetic_energy": "48% on In, 33% on Te and 19% on Se"}, {"frequency_cm-1": 156, "part_pm_per_V": 0.8, "kinetic_energy": "59% on Te and 40% on In"}]}, "r_pm_per_V": {"r33": -2.6, "r13": 1.79, "r51": 0.33}, "electrons_parts_pm_per_V": {"r33": -1.92, "r13": 1.17, "r51": 1.26}, "ions_parts_pm_per_V": {"r33": -0.68, "r13": 0.62, "r51": -0.93}, "refractive_indices_for_light_polarised": {"across c": 2.484, "along c": 2.388}}, "structure": {"cell": {"a": 7.917, "c": 12.769}, "sites": [["In", "8b", 0, 0.2413, 0], ["Te", "8b", 0, 0.2371, 0.2191], ["Se", "4a", 0, 0, 0.6315]], "relaxed_in": "r²SCAN+rVV10", "starting_structure": "a calculated one from the Alexandria database"}, "ground_state": {"method": "r²SCAN+rVV10", "program": "dft", "energy_above_hull_meV_per_atom": 83, "magnetic_order": "none"}, "notes_on_the_results": {"notes": ["The electrons' response keeps r²SCAN's own gap, which is about 1.5 eV on its k-mesh, though a mesh can miss the band edges. The cell is clamped, as above its acoustic resonances, so the part that a piezoelectric strain adds is left out.", "The product n³r is largest for about the same light and field as r.", "The ratio of n³r to the clamped permittivity along the field is largest for about the same light and field as r.", "The remaining notes are on the crystal's structure and ground state.", "In a separate calculation of its elastic constants at 0 K, a strain lowered the structure's energy, so it came out mechanically unstable. These values are for it undistorted."]}, "run_times": {"this_property": ["r²SCAN DFPT Raman tensors and χ⁽²⁾ with their ground state (10 atoms, 3×3×3 k-mesh, 8×8×8 k-mesh for the density and further k-points of its own for the field's response): 7.8 min on 16 vCPUs (Intel Xeon).", "r²SCAN+rVV10 finite-difference Γ-point phonons with their ground state (10 atoms, 75 k-points): 1.8 min on 16 vCPUs (AMD EPYC).", "r²SCAN DFPT permittivity and Born charges with their ground state (10 atoms, 75 k-points, further k-points of its own for the field's response): 55 s on 16 vCPUs (AMD EPYC).", "Together these used 2.8 vCPU-hours."]}}